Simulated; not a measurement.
{"formula": "SnS2", "space_group": "P-3m1", "property": "point defect", "of": {"defect": "Er on Sn's site"}, "method": {"name": "HSE06 supercell at one k-point, with the atoms relaxed from where r²SCAN+rVV10 left them after a search in PBEsol, and corrected for its size, with the 4f electrons of Er held in the core, as many as Er³⁺ has", "program": "VASP 6.6.1, with our DFT code for the band gap and the permittivities, and pydefect 0.10.1 for the correction", "known_error": "This sort of defect wasn't checked systematically, but donors' levels deeper than 0.1 eV were 0.3 eV from measured ones on average, and anion vacancies' 0.5 eV; any level at which the 4f shell of Er gains or loses an electron is missing, and so is any charge that needs one; those tests had no relaxation in the hybrid."}, "notes": ["Charges from +1 to −1 were calculated, in a supercell of 54 atoms whose images lie 11.0 Å apart. There, at one mean-value k-point, away from Γ, VASP relaxed eleven defect structures with PBEsol, and then, with r²SCAN+rVV10, the best at each charge that the defect held. A relaxation stops, often at its first step in the second functional, once it is predicted to gain under 4 meV more in the first or 8 meV in the second, and that gain is counted. One that runs out of steps may have up to 50 meV left. The size correction (after Kumagai and Oba) uses a static permittivity of 5.6 to 17.0 by axis.", "The 4f electrons of Er are held in the core, so any band edge, level or trapping that they would bring is left out.", "This Er has no valence electron left to give once the defect's charge is −1, so at +1 the further holes are on the host's atoms, some of which may have formed a new bond. Only the nearest neighbours are listed, so longer bonds may be left out.", "The remaining notes are on the crystal's structure and ground state.", "The gap in r²SCAN+rVV10 is typically 20 to 30% too narrow, by our tests."], "caution": "Some of these results are doubtful; see the notes after them.", "structure": {"cell": {"a": 3.661, "c": 5.965}, "sites": [["Sn", "1a", 0, 0, 0], ["S", "2d", "1/3", "2/3", 0.2455]], "relaxed_in": "r²SCAN+rVV10", "starting_structure": "a calculated one from the Materials Project"}, "values": {"host_band_gap_eV": 2.4, "stable_charges": [1, -1], "transition_levels": [{"charges": "+1/-1", "above_valence_band_eV": 0.81, "below_conduction_band_eV": 1.59}]}, "ground_state": {"method": "r²SCAN+rVV10", "program": "our DFT code", "energy_above_hull_meV_per_atom": 0, "magnetic_order": "none"}, "notes_on_the_results": {"notes": ["VASP then relaxed the perfect cell and four of the defect's structures in HSE06, on the same lattice but without dispersion forces. The perfect cell's atoms moved by up to 0.02 Å, which gained 0.11 eV, and the defect's structures were given the same moves beforehand. The valence-band top is the perfect cell's highest level, moved by r²SCAN's step from its k-point to the true top. The gap of 2.40 eV is HSE06's by our DFT code on r²SCAN's structure, plus the 0.08 eV by which relaxing widened it at the cell's k-point. These values leave out spin–orbit coupling, which hardly changes the ground state's gap.", "With r²SCAN+rVV10, VASP also ran the states that are stable or nearly so in a larger supercell, of 108 atoms whose images lie 14.0 Å apart, but at a charge of 0, a carrier that was held in the first cell didn't stay localised there. So they all keep the first cell's energies, of which that state's is less sure than usual.", "As the Fermi level rises through the gap, the defect's charge goes from +1 to −1. (+1/−1) lies 0.81 eV above the valence-band top and 1.59 eV below the conduction-band bottom. It takes more than one electron at once (negative U), and there the charge 0 lies 0.46 eV higher.", "Counting from the valence-band top, the study from r²SCAN+rVV10's energies, in HSE06's gap of 2.32 eV on r²SCAN's structure, has (+1/−1) at 0.69 eV.", "At a charge of −1, it has 6 S at 2.69 Å, where Sn had 6 S at 2.56 Å. At a charge of +1, it has 6 S at 2.58 to 2.79 Å, where Sn had 6 S at 2.56 Å, and lies 0.5 Å off the site, and 2 S atoms have moved 0.8 to 0.9 Å off their sites.", "The defect's own relaxation in HSE06 gained 0.02 eV at +1, 0.01 eV at 0 and 0.00 eV at −1.", "The following capture's numbers are only for information, and aren't settled, since one of its two states isn't counted as stable. At a charge of 0 the defect can capture an electron from the conduction-band bottom, which frees 2.06 eV. The atoms then move, by 3.8 amu^½ Å in mass-weighted distance, and give 0.54 eV to phonons, so the emission peaks at 1.52 eV. Of that relaxation, 0.14 eV is the correction for the cell's size, mostly for the ions' polarisation beyond it. The motion and its forces are only those within the cell. By the forces that set off that motion, the phonons' mean energy is 23 meV, and so the Huang–Rhys factor is 23. That makes the band 0.26 eV wide at half its height in the cold, and 0.40 eV at 300 K. The two states' parabolas cross 1.1 eV up, which is the classical barrier to capture without light. Any error in HSE06's gap passes into these energies. This capture is at the level (0/−1), 0.34 eV above the valence-band top and 2.06 eV below the conduction-band bottom. That isn't among the levels above, since the state at a charge of 0 misses being stable by 0.46 eV where it comes nearest. In that state, with one unpaired electron and 74% of the atoms' spin on two S, it has 6 S at 2.61 to 2.71 Å, where Sn had 6 S at 2.56 Å."]}, "run_times": {"this_property": ["Our DFT code, r²SCAN single point, 2 runs (3 atoms): 4 s (196 k-points) and 5 s (700 k-points) on 4 vCPUs (AMD EPYC).", "Our DFT code, r²SCAN single point with band energies, 4 runs (3 atoms): from 3 s (196 k-points, bands at 32 k-points) to 4 s (288 k-points, bands at 4 k-points) on 4 vCPUs (AMD EPYC), summing to 15 s.", "Our DFT code, HSE06 single point with band energies (3 atoms, 196 k-points, bands at 6 k-points): 25 s on 16 vCPUs (AMD EPYC).", "Our DFT code, r²SCAN DFPT Γ-point phonons, permittivity and Born charges with their ground state (3 atoms, 243 k-points, 243-point k-mesh for the density and further k-points of its own for the field's response): 14 s on 4 vCPUs (AMD EPYC).", "pydefect, finite-size charge corrections, 20 runs: 2 to 7 s each on 4 vCPUs (AMD EPYC), summing to 58 s.", "Its runs, timed or not, include those on the perfect crystal, and the semilocal search for the defect's structures."]}}